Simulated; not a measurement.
{"material": "amorphous In₂Si₂O₇ on monolayer WSe₂", "family": "amorphous insulators on monolayer channels", "design": {"channel": "WSe2", "host": "Si", "guest": "In", "share": 0.5, "nitrogen": 0}, "what": "one periodic stack of amorphous In₂Si₂O₇ and monolayer WSe₂, with two interfaces", "formula": "In26W12H8O95Se24Si26", "method": "A stack is periodic, with one perfect trigonal prismatic sheet of 12 formula units between the two faces of a film of the insulator. The film was melted and quenched alone by the learned potential PET-MAD, with every mass set to 25 u, and four hydrogens on each face, which extra anions balance (two H₂O in an oxide). Restraints kept it within 21 Å, the anions apart, and each hydrogen on an anion near its face. That potential, with D3's dispersion, laid the sheet on the film and set the stack's height. Then r²SCAN+rVV10 relaxed its atoms for up to about eight steps at Γ, and r²SCAN at one other k-point lined up the sheet and the film's middle by the potentials at their atoms. The insulator's edges are medians over 6 cells of the glass alone, which PET-MAD quenched and r²SCAN relaxed. They are from PBE0 with 1/ε∞ of exact exchange, in one snapshot of PET-MAD's zero-point and 300 K vibrations. The sheet is cut from the 2H crystal, as r²SCAN+rVV10 relaxes that. Its edges are the free sheet's in HSE06, each moved as spin–orbit coupling moves r²SCAN's. The code is our DFT code, but for the crystal, the spin–orbit shifts and the glass's ε∞, which are VASP's.", "check_against_measurements": {"summary": "This method failed its check, against 20 barriers for holes by photoemission on MoS₂ and WS₂ of one or more layers. A change of insulator was 1.31 eV off (root mean square), where 0.5 was allowed and predicting no change gives 1.28. The values were 1.0 eV off, and the worst, one each of TiO₂ and ZnO, 2.5 eV. Three changes of channel on silica were 0.95 eV off, against 0.57. Six conduction edges by internal photoemission were from 0.4 eV too low to 1.4 eV too high. These figures are from before hydrogen was tethered to the anions in the melt. The channel's gap, which the barrier for electrons subtracts, is unchecked, as are the density, the permittivity and the bonds.", "properties": {}}, "caveats": ["The barriers rest on the dipoles of the film's faces, which the potential and the assumed amount of hydrogen set, and the standard errors leave that out. The potential feels no long-range field, and nothing keeps a film unpolarised. So a stack's barriers are for the film's middle, between faces whose own can differ by 2 eV. An insulator that is grown on a sheet may meet it quite differently, and its screening of the sheet's gap isn't included.", "A stack has a gap if r²SCAN gives it over 0.3 eV at its one k-point. The others are averaged in, and the mean is unsound if they are the majority.", "By our own rule, a cell is partly crystallised if its cations' strongest Bragg peak is over half a perfect crystal's. Glassy ones have 0.15 to 0.4 of it, and some lie between.", "The hybrid's gaps of these glasses can miss those of real films by about 2 eV either way. Silica's is 9.9 eV against a measured 8.9 (Afanas'ev and Stesmans, 2000).", "The quick quench leaves defects in some films, such as molecules of water, or silicon with under four anions."], "against_photoemission": "This very pair wasn't compared. In the check's SiO₂ on multilayer WSe₂, the insulator's conduction edge over the channel's valence edge is 0.41 eV below one group's measured value. This design may miss by another amount.", "this_stack": {"electron_barrier_ev": -0.145, "hole_barrier_ev": 3.577, "r2scan_gap_at_one_k_point_ev": 1.337}, "mean_of_all_stacks": {"electron_barrier_ev": -0.42, "hole_barrier_ev": 3.853, "percent_with_a_gap": 93.75}, "partly_crystallised": false, "strongest_bragg_peak_of_the_cations": 0.158, "closest_pair_across_without_hydrogen": {"atoms": "Se–O", "angstrom": 2.88}, "hydrogens_on_no_anion": 0, "oxygens_with_two_or_more_hydrogens": 1, "silicons_with_under_four_anions": 0, "quench_ps": 14.7, "structure_from_learned_potential": {"lattice_angstrom": [[11.424, 0.0, 0.0], [-5.712, 9.894, 0.0], [0.0, 0.0, 27.017]], "sites_fractional": [["W", 0.193, 0.6498, 0.0512], ["Se", 0.8603, 0.3175, 0.9898], ["Se", 0.8612, 0.3184, 0.1131], ["W", 0.3589, 0.983, 0.0519], ["Se", 0.0269, 0.6516, 0.9898], ["Se", 0.0275, 0.6513, 0.1127], ["W", 0.1941, 0.1515, 0.0518], ["Se", 0.8608, 0.8188, 0.9899], ["Se", 0.8608, 0.8189, 0.1127], ["W", 0.3594, 0.4834, 0.0515], ["Se", 0.0278, 0.1511, 0.99], ["Se", 0.0268, 0.1517, 0.113], ["W", 0.5267, 0.8184, 0.0515], ["Se", 0.1942, 0.4838, 0.9891], ["Se", 0.193, 0.484, 0.113], ["W", 0.5271, 0.3176, 0.0524], ["Se", 0.1936, 0.9849, 0.9902], ["Se", 0.1932, 0.9843, 0.1135], ["W", 0.6945, 0.6523, 0.0513], ["Se", 0.3619, 0.3176, 0.9907], ["Se", 0.3603, 0.3178, 0.1137], ["W", 0.8595, 0.9851, 0.0514], ["Se", 0.5267, 0.6511, 0.9901], ["Se", 0.5271, 0.651, 0.1122], ["W", 0.6942, 0.1507, 0.0517], ["Se", 0.3597, 0.8174, 0.9899], ["Se", 0.3589, 0.8163, 0.1131], ["W", 0.8612, 0.4848, 0.0516], ["Se", 0.5253, 0.1493, 0.991], ["Se", 0.5276, 0.15, 0.1126], ["W", 0.0273, 0.8182, 0.0517], ["Se", 0.6932, 0.4841, 0.9908], ["Se", 0.695, 0.4858, 0.1133], ["W", 0.0276, 0.3182, 0.0512], ["Se", 0.6929, 0.9843, 0.99], ["Se", 0.6932, 0.9848, 0.1133], ["O", 0.2227, 0.2572, 0.8894], ["Si", 0.9598, 0.1865, 0.5732], ["In", 0.708, 0.2473, 0.348], ["Si", 0.5986, 0.0231, 0.7621], ["In", 0.9726, 0.1437, 0.3123], ["In", 0.3195, 0.9634, 0.8135], ["Si", 0.4796, 0.4227, 0.7791], ["In", 0.0399, 0.7061, 0.4488], ["O", 0.6216, 0.2795, 0.6647], ["Si", 0.2024, 0.4487, 0.5485], ["O", 0.4609, 0.1801, 0.2165], ["O", 0.9448, 0.4996, 0.5371], ["O", 0.7655, 0.6315, 0.2929], ["Si", 0.196, 0.6538, 0.7829], ["O", 0.245, 0.6092, 0.551], ["O", 0.2302, 0.0144, 0.3903], ["O", 0.545, 0.0174, 0.4935], ["Si", 0.2889, 0.2084, 0.8458], ["O", 0.3114, 0.0883, 0.8647], ["O", 0.3679, 0.8692, 0.564], ["O", 0.5379, 0.1343, 0.3019], ["O", 0.6755, 0.4121, 0.3743], ["O", 0.6187, 0.1144, 0.4066], ["O", 0.4376, 0.3337, 0.8291], ["In", 0.782, 0.0477, 0.4087], ["Si", 0.5428, 0.4172, 0.3923], ["In", 0.3877, 0.8099, 0.4934], ["O", 0.5468, 0.0727, 0.8102], ["O", 0.2943, 0.7433, 0.2747], ["O", 0.7531, 0.0223, 0.8719], ["O", 0.2117, 0.3354, 0.3976], ["Si", 0.7044, 0.1975, 0.6692], ["O", 0.0233, 0.2536, 0.8101], ["O", 0.1738, 0.9287, 0.2918], ["O", 0.167, 0.3962, 0.4913], ["O", 0.0862, 0.6787, 0.3285], ["O", 0.9733, 0.8031, 0.7027], ["Si", 0.2901, 0.7279, 0.5959], ["O", 0.1566, 0.0428, 0.4781], ["O", 0.5931, 0.6368, 0.4863], ["Si", 0.6688, 0.8002, 0.4903], ["In", 0.8674, 0.5814, 0.346], ["In", 0.1121, 0.7481, 0.2497], ["O", 0.1192, 0.5186, 0.8172], ["O", 0.2469, 0.5803, 0.3491], ["O", 0.2856, 0.6314, 0.7409], ["In", 0.0101, 0.7357, 0.6357], ["O", 0.4195, 0.129, 0.4548], ["O", 0.0239, 0.9165, 0.6111], ["O", 0.4022, 0.7208, 0.6284], ["O", 0.5156, 0.9804, 0.2232], ["O", 0.6234, 0.5589, 0.7886], ["Si", 0.5623, 0.1322, 0.2404], ["O", 0.7173, 0.8142, 0.6695], ["O", 0.8514, 0.2875, 0.6481], ["O", 0.3617, 0.4563, 0.7663], ["O", 0.6974, 0.1493, 0.7269], ["Si", 0.7516, 0.6644, 0.8207], ["In", 0.5588, 0.5671, 0.2945], ["O", 0.9691, 0.0503, 0.3951], ["O", 0.7607, 0.5776, 0.8683], ["O", 0.8663, 0.4132, 0.3172], ["O", 0.9437, 0.7491, 0.3928], ["O", 0.1657, 0.1657, 0.3232], ["In", 0.8781, 0.3413, 0.4914], ["O", 0.2313, 0.4245, 0.6799], ["O", 0.5367, 0.4233, 0.5457], ["O", 0.5516, 0.5578, 0.3743], ["O", 0.8194, 0.1648, 0.5487], ["In", 0.5341, 0.8458, 0.6768], ["O", 0.3799, 0.6074, 0.2194], ["O", 0.0109, 0.1216, 0.7236], ["O", 0.6471, 0.8509, 0.4333], ["O", 0.2887, 0.7762, 0.8196], ["O", 0.4106, 0.2946, 0.3639], ["O", 0.0385, 0.3051, 0.2637], ["O", 0.668, 0.5427, 0.6822], ["O", 0.1927, 0.1708, 0.797], ["Si", 0.8812, 0.5957, 0.5411], ["O", 0.6388, 0.2975, 0.8894], ["O", 0.5251, 0.404, 0.4509], ["O", 0.5059, 0.4533, 0.2296], ["O", 0.6877, 0.9537, 0.7796], ["O", 0.8628, 0.3511, 0.8301], ["Si", 0.0288, 0.7853, 0.7574], ["In", 0.7187, 0.1765, 0.8564], ["O", 0.9209, 0.2265, 0.4445], ["Si", 0.6197, 0.6486, 0.6648], ["O", 0.9482, 0.1214, 0.6276], ["O", 0.3531, 0.8466, 0.3636], ["In", 0.1727, 0.4904, 0.4224], ["Si", 0.4642, 0.4534, 0.5911], ["O", 0.7172, 0.2361, 0.2274], ["Si", 0.607, 0.5042, 0.4959], ["O", 0.4512, 0.3568, 0.6375], ["Si", 0.7718, 0.9399, 0.8265], ["In", 0.0824, 0.184, 0.4564], ["O", 0.9272, 0.9968, 0.8094], ["O", 0.8941, 0.7242, 0.7928], ["O", 0.6708, 0.789, 0.2202], ["Si", 0.0413, 0.136, 0.7834], ["O", 0.077, 0.5504, 0.2289], ["O", 0.6214, 0.0463, 0.6388], ["In", 0.4997, 0.809, 0.2499], ["O", 0.0014, 0.7478, 0.5203], ["In", 0.8518, 0.7988, 0.2457], ["O", 0.7663, 0.5545, 0.4979], ["O", 0.331, 0.4253, 0.3057], ["In", 0.6166, 0.0114, 0.5635], ["O", 0.9783, 0.3828, 0.7392], ["O", 0.0661, 0.3501, 0.5805], ["Si", 0.2637, 0.0133, 0.4487], ["Si", 0.5685, 0.1442, 0.4598], ["O", 0.151, 0.927, 0.7743], ["O", 0.6785, 0.2825, 0.4833], ["O", 0.7207, 0.7821, 0.8396], ["O", 0.008, 0.5168, 0.4327], ["Si", 0.3319, 0.5287, 0.7196], ["Si", 0.2766, 0.3056, 0.3475], ["In", 0.4896, 0.7078, 0.386], ["O", 0.5643, 0.6087, 0.6087], ["Si", 0.9926, 0.3766, 0.7971], ["Si", 0.5627, 0.3764, 0.6792], ["O", 0.2413, 0.8631, 0.4624], ["O", 0.9787, 0.7645, 0.2057], ["Si", 0.2424, 0.7163, 0.3336], ["O", 0.4973, 0.3373, 0.7342], ["In", 0.3488, 0.0145, 0.3316], ["O", 0.548, 0.7425, 0.3133], ["In", 0.0051, 0.934, 0.5362], ["O", 0.0313, 0.1322, 0.5341], ["O", 0.4692, 0.9164, 0.7319], ["O", 0.355, 0.6646, 0.4425], ["O", 0.0811, 0.6766, 0.7541], ["O", 0.912, 0.9435, 0.2978], ["In", 0.0243, 0.3047, 0.6795], ["In", 0.9369, 0.9616, 0.6709], ["In", 0.0429, 0.9385, 0.352], ["O", 0.7922, 0.1207, 0.3368], ["O", 0.163, 0.7036, 0.6278], ["O", 0.8404, 0.6157, 0.5956], ["O", 0.5778, 0.8291, 0.5295], ["In", 0.9052, 0.3754, 0.2461], ["O", 0.4921, 0.6311, 0.6998], ["O", 0.8249, 0.8771, 0.5017], ["O", 0.3219, 0.4295, 0.5711], ["In", 0.2127, 0.4984, 0.2679], ["H", 0.4148, 0.3844, 0.238], ["H", 0.6481, 0.7532, 0.1869], ["H", 0.4281, 0.5586, 0.2118], ["H", 0.4964, 0.2773, 0.2183], ["H", 0.6658, 0.3309, 0.9229], ["H", 0.1692, 0.2934, 0.8756], ["H", 0.8503, 0.5899, 0.8709], ["H", 0.6683, 0.3806, 0.87]]}, "structure_after_r2scan": {"lattice_angstrom": [[11.424, 0.0, 0.0], [-5.712, 9.894, 0.0], [0.0, 0.0, 27.017]], "sites_fractional": [["W", 0.2082, 0.6242, 0.051], ["Se", 0.875, 0.292, 0.989], ["Se", 0.8764, 0.292, 0.1127], ["W", 0.3738, 0.957, 0.0509], ["Se", 0.0419, 0.6253, 0.9891], ["Se", 0.0426, 0.6267, 0.1128], ["W", 0.209, 0.1245, 0.0507], ["Se", 0.8748, 0.7919, 0.9888], ["Se", 0.8751, 0.7929, 0.1123], ["W", 0.3741, 0.4569, 0.0507], ["Se", 0.0416, 0.1242, 0.9889], ["Se", 0.0419, 0.1247, 0.1125], ["W", 0.5415, 0.7922, 0.051], ["Se", 0.2085, 0.4581, 0.9887], ["Se", 0.2077, 0.4572, 0.1127], ["W", 0.5426, 0.2919, 0.0512], ["Se", 0.208, 0.9578, 0.9888], ["Se", 0.2083, 0.9579, 0.1131], ["W", 0.7089, 0.6256, 0.0511], ["Se", 0.3765, 0.2912, 0.9891], ["Se", 0.375, 0.291, 0.1128], ["W", 0.8742, 0.9584, 0.0507], ["Se", 0.5417, 0.6249, 0.9891], ["Se", 0.5411, 0.6242, 0.1119], ["W", 0.7092, 0.1243, 0.0508], ["Se", 0.3746, 0.7908, 0.989], ["Se", 0.374, 0.791, 0.113], ["W", 0.8759, 0.4591, 0.0514], ["Se", 0.5413, 0.123, 0.9894], ["Se", 0.5424, 0.1238, 0.1118], ["W", 0.0418, 0.7923, 0.051], ["Se", 0.7098, 0.4601, 0.9902], ["Se", 0.709, 0.4588, 0.1135], ["W", 0.0423, 0.2915, 0.0506], ["Se", 0.7077, 0.9573, 0.9889], ["Se", 0.7085, 0.9589, 0.1129], ["O", 0.2211, 0.269, 0.8916], ["Si", 0.9583, 0.1948, 0.5735], ["In", 0.7051, 0.2504, 0.3452], ["Si", 0.5932, 0.0305, 0.7628], ["In", 0.9711, 0.1455, 0.3115], ["In", 0.3152, 0.9743, 0.8149], ["Si", 0.4758, 0.4346, 0.7804], ["In", 0.0376, 0.7101, 0.45], ["O", 0.6184, 0.2898, 0.667], ["Si", 0.1993, 0.4575, 0.5486], ["O", 0.4643, 0.1837, 0.2125], ["O", 0.9486, 0.5086, 0.5351], ["O", 0.7718, 0.6396, 0.2933], ["Si", 0.1893, 0.6635, 0.7831], ["O", 0.243, 0.6183, 0.551], ["O", 0.2281, 0.0166, 0.3904], ["O", 0.5472, 0.0228, 0.4916], ["Si", 0.2837, 0.2204, 0.847], ["O", 0.3109, 0.1027, 0.8658], ["O", 0.3722, 0.879, 0.5632], ["O", 0.5333, 0.1379, 0.2999], ["O", 0.6745, 0.416, 0.3733], ["O", 0.6161, 0.1221, 0.4052], ["O", 0.4325, 0.3447, 0.8302], ["In", 0.7787, 0.0512, 0.4078], ["Si", 0.5431, 0.4231, 0.3919], ["In", 0.3888, 0.8161, 0.4926], ["O", 0.5411, 0.0811, 0.8104], ["O", 0.2963, 0.746, 0.2749], ["O", 0.7474, 0.0343, 0.8725], ["O", 0.2078, 0.3375, 0.3981], ["Si", 0.699, 0.2052, 0.6697], ["O", 0.0123, 0.2627, 0.809], ["O", 0.1711, 0.9287, 0.2919], ["O", 0.1617, 0.4027, 0.4918], ["O", 0.0867, 0.6798, 0.3281], ["O", 0.967, 0.8138, 0.7049], ["Si", 0.2869, 0.7386, 0.5953], ["O", 0.1534, 0.0463, 0.4782], ["O", 0.5954, 0.6451, 0.4864], ["Si", 0.6691, 0.8085, 0.4894], ["In", 0.8696, 0.5839, 0.3459], ["In", 0.1164, 0.7497, 0.2487], ["O", 0.1107, 0.5274, 0.8166], ["O", 0.2491, 0.5846, 0.3501], ["O", 0.2802, 0.642, 0.7413], ["In", 0.0, 0.7406, 0.6387], ["O", 0.4168, 0.133, 0.4555], ["O", 0.0094, 0.9171, 0.6117], ["O", 0.3927, 0.7272, 0.6303], ["O", 0.5112, 0.9799, 0.2226], ["O", 0.6205, 0.5693, 0.7897], ["Si", 0.5608, 0.1334, 0.2385], ["O", 0.7112, 0.8238, 0.67], ["O", 0.8459, 0.2933, 0.6481], ["O", 0.3585, 0.4697, 0.7681], ["O", 0.6935, 0.1548, 0.727], ["Si", 0.7461, 0.6738, 0.8231], ["In", 0.5651, 0.5763, 0.2937], ["O", 0.9654, 0.0522, 0.3948], ["O", 0.7493, 0.5848, 0.871], ["O", 0.8643, 0.4163, 0.3149], ["O", 0.944, 0.7519, 0.393], ["O", 0.1645, 0.1685, 0.3238], ["In", 0.8764, 0.347, 0.4904], ["O", 0.2262, 0.4315, 0.6817], ["O", 0.5336, 0.4318, 0.5459], ["O", 0.552, 0.5636, 0.3737], ["O", 0.818, 0.1725, 0.5486], ["In", 0.5284, 0.8554, 0.6772], ["O", 0.3805, 0.6074, 0.2189], ["O", 0.0054, 0.1306, 0.7245], ["O", 0.6417, 0.8555, 0.4328], ["O", 0.2805, 0.7856, 0.8203], ["O", 0.4089, 0.2989, 0.3652], ["O", 0.0372, 0.307, 0.2638], ["O", 0.6638, 0.5534, 0.6828], ["O", 0.1861, 0.1827, 0.7987], ["Si", 0.8816, 0.6013, 0.5419], ["O", 0.6374, 0.3093, 0.891], ["O", 0.5272, 0.4118, 0.4507], ["O", 0.5087, 0.4532, 0.2317], ["O", 0.6812, 0.9604, 0.7806], ["O", 0.8516, 0.3596, 0.828], ["Si", 0.0226, 0.7956, 0.7596], ["In", 0.7113, 0.1877, 0.8577], ["O", 0.9167, 0.2289, 0.4443], ["Si", 0.6138, 0.6581, 0.6655], ["O", 0.9465, 0.13, 0.6279], ["O", 0.3529, 0.8501, 0.3639], ["In", 0.1709, 0.4948, 0.4224], ["Si", 0.4615, 0.463, 0.5912], ["O", 0.7179, 0.2344, 0.2278], ["Si", 0.607, 0.5113, 0.4961], ["O", 0.4486, 0.3663, 0.6377], ["Si", 0.7659, 0.9498, 0.8281], ["In", 0.0772, 0.1858, 0.4559], ["O", 0.9213, 0.0064, 0.8106], ["O", 0.8898, 0.7337, 0.7956], ["O", 0.6681, 0.7783, 0.221], ["Si", 0.0341, 0.1455, 0.7845], ["O", 0.0798, 0.5516, 0.2286], ["O", 0.6145, 0.0552, 0.6384], ["In", 0.5, 0.8097, 0.2477], ["O", 0.998, 0.7546, 0.5212], ["In", 0.8574, 0.8024, 0.2437], ["O", 0.7656, 0.559, 0.4989], ["O", 0.3306, 0.4294, 0.3066], ["In", 0.6142, 0.0197, 0.5629], ["O", 0.9737, 0.3967, 0.738], ["O", 0.0639, 0.3586, 0.5811], ["Si", 0.2612, 0.0171, 0.4489], ["Si", 0.567, 0.1501, 0.4587], ["O", 0.1451, 0.9374, 0.7767], ["O", 0.6764, 0.2876, 0.4833], ["O", 0.7158, 0.7924, 0.8413], ["O", 0.0054, 0.5214, 0.4316], ["Si", 0.3265, 0.5385, 0.7209], ["Si", 0.275, 0.3092, 0.348], ["In", 0.485, 0.7106, 0.3847], ["O", 0.5604, 0.6183, 0.6091], ["Si", 0.9831, 0.3865, 0.7962], ["Si", 0.5589, 0.3869, 0.6803], ["O", 0.2393, 0.8671, 0.4633], ["O", 0.9814, 0.7617, 0.2049], ["Si", 0.2432, 0.7193, 0.3335], ["O", 0.4908, 0.3489, 0.7349], ["In", 0.3467, 0.0173, 0.3312], ["O", 0.5476, 0.7476, 0.3127], ["In", 0.0018, 0.9407, 0.5366], ["O", 0.03, 0.1398, 0.5345], ["O", 0.463, 0.9255, 0.7324], ["O", 0.3541, 0.6678, 0.4431], ["O", 0.0764, 0.6885, 0.7538], ["O", 0.9121, 0.9464, 0.2963], ["In", 0.0187, 0.3117, 0.6804], ["In", 0.931, 0.9704, 0.6721], ["In", 0.0399, 0.94, 0.3517], ["O", 0.7911, 0.1246, 0.3364], ["O", 0.1583, 0.7207, 0.6243], ["O", 0.8372, 0.6142, 0.5967], ["O", 0.5811, 0.8377, 0.5299], ["In", 0.9058, 0.3779, 0.2439], ["O", 0.4862, 0.64, 0.7003], ["O", 0.8272, 0.8888, 0.4983], ["O", 0.319, 0.4382, 0.5712], ["In", 0.2133, 0.4985, 0.267], ["H", 0.4174, 0.385, 0.2405], ["H", 0.6425, 0.7345, 0.1888], ["H", 0.4281, 0.5585, 0.2107], ["H", 0.4983, 0.2807, 0.2154], ["H", 0.5465, 0.2759, 0.9035], ["H", 0.1737, 0.3141, 0.8804], ["H", 0.8398, 0.6133, 0.8821], ["H", 0.6724, 0.4021, 0.8776]]}, "definitions": "The barrier for holes is the channel's valence edge less the insulator's, and that for electrons is the insulator's conduction edge less the channel's. By our own rule, the glass's valence edge passes over one filled level for every 20 anions, which in oxides usually puts it 0.2 to 0.7 eV under the highest, and with nitrogen can put it further. Its conduction edge passes over up to as many empty levels that are spread over fewer than ten atoms.", "run_times": ["r²SCAN and HSE06 on the channel in our DFT code, 2 runs (3 to 12 atoms): 24 to 45 s each on 16 vCPUs (AMD EPYC, Intel Xeon).", "melt, quench and vibrations of the glass with PET-MAD, 6 runs (121 atoms): 1,505 to 3,036 s each on 4 vCPUs (AMD EPYC, Intel Xeon).", "r²SCAN relaxation of the glass in our DFT code, 6 runs (121 atoms): 483 to 802 s each on 16 vCPUs (AMD EPYC, Intel Xeon).", "levels of the glass in our DFT code, once with HSE06 and twice with dielectric-dependent PBE0, 6 runs (121 atoms): 249 to 633 s each on 16 vCPUs (AMD EPYC, Intel Xeon).", "melt and quench of the film with PET-MAD, 16 runs (155 atoms): 1,065 to 4,003 s each on 4 vCPUs (AMD EPYC, Intel Xeon).", "relaxation of the sheet on the film with PET-MAD and D3, 16 runs (191 atoms): 547 to 1,160 s each on 4 vCPUs (AMD EPYC).", "r²SCAN+rVV10 relaxation of the stack in our DFT code, 16 runs (191 atoms): 89 to 227 s each on 16 vCPUs (AMD EPYC)."]}